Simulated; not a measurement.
{"formula": "AgAuI2Cl2", "space_group": "C2/c", "property": "orbital make-up of the electronic states", "method": {"name": "r²SCAN+rVV10, with Löwdin's projections of the states", "program": "our DFT code", "known_error": "In our tests on 61 crystals, our DFT code and VASP agreed within 0.05 eV on a centre and 1 point on a share nine times in ten, but another choice of orbitals often changes a share by 10 to 60% of itself, and typically moves a centre by 0.1 eV, or by 0.3 for an early metal's d and 0.7 for a metal's p."}, "notes": ["Our DFT code projects the states on free atoms' orbitals, made orthogonal by Löwdin's method, and our own script averages over energy, so counts and shares are approximate.", "A shell's centre is the mean energy of the middle 80% of its filled states, over all its element's atoms, and its marks are the means around their 10% and 90% points. Its count includes its share of the bonds, so a formally empty shell has one too.", "Energies are from the valence-band top, and states are counted down to −12 eV, or −17 for I 5p and Cl 3p. A shell may have gaps between its marks, so its centre is a mean and needn't be a level. Weight in a distant band can pull a mark far out, and the centre too.", "The shares of the highest filled and the lowest empty state are means over any states that are degenerate with them. Those within 0.3 eV can differ, since a flatter band nearby can outweigh that state.", "The rest of the states lies in shells that aren't named, such as most elements' outer s, or in no orbital, as between the atoms. Most metals' empty p shells aren't projected on, so their neighbours' counts and shares take in part of that weight.", "These states are calculated without spin–orbit coupling, which would split Au 5d and I 5p.", "The remaining notes are on the crystal's structure and ground state.", "r²SCAN+rVV10 puts Cu's and Ag's filled d levels too high, so such a compound's gap is typically 1 to 2 eV too narrow, and can close."], "structure": {"cell": {"a": 13.252, "b": 4.388, "c": 13.389, "beta": 114.53}, "sites": [["Ag", "4e", 0, 0.4456, 0.25], ["Au", "4a", 0, 0, 0], ["I", "8f", 0.1433, 0.3597, 0.6551], ["Cl", "8f", 0.1124, 0.0243, 0.4057]], "relaxed_in": "r²SCAN+rVV10", "starting_structure": "a calculated one, made by putting other elements into a structure from the Materials Project or the Crystallography Open Database and relaxing it with the learned potential PET-OMat"}, "values": {"filled_shells": {"Ag 4d": {"electrons_per_atom": 9.9, "centre_eV": -2.23, "lower_mark_eV": -3.4, "upper_mark_eV": -0.7}, "Au 5d": {"electrons_per_atom": 9.2, "centre_eV": -4.22, "lower_mark_eV": -5.7, "upper_mark_eV": -2.0}, "I 5p": {"electrons_per_atom": 5.2, "centre_eV": -1.98, "lower_mark_eV": -4.7, "upper_mark_eV": -0.4}, "Cl 3p": {"electrons_per_atom": 5.4, "centre_eV": -2.83, "lower_mark_eV": -5.4, "upper_mark_eV": -0.8}}, "shares_within_0.3_eV_of_the_valence_band_top_percent": {"I 5p": 46, "Ag 4d": 26, "Cl 3p": 23, "Au 5d": 3, "the rest": 3}, "shares_within_0.3_eV_of_the_conduction_band_bottom_percent": {"I 5p": 45, "Cl 3p": 25, "Au 5d": 25, "Ag 4d": 2, "the rest": 4}, "shares_of_the_highest_filled_state_percent": {"I 5p": 44, "Ag 4d": 25, "Cl 3p": 25, "Au 5d": 2, "the rest": 4}, "shares_of_the_lowest_empty_state_percent": {"I 5p": 47, "Au 5d": 26, "Cl 3p": 22, "Ag 4d": 1, "the rest": 4}}, "ground_state": {"method": "r²SCAN+rVV10", "program": "our DFT code", "energy_above_hull_meV_per_atom": 5, "magnetic_order": "none"}, "run_times": {"this_property": ["Our DFT code, r²SCAN+rVV10 single point with density of states (12 atoms, 7×7×7 k-mesh, 14×14×14 k-mesh for the density of states): 1.8 min on 16 vCPUs (AMD EPYC)."]}}